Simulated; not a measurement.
{"formula": "LiSr3SbO6", "space_group": "R-3c", "property": "electric field gradients and quadrupole couplings", "method": {"name": "r²SCAN", "program": "dft", "known_error": "In our tests on 74 crystals, 83 quadrupole couplings of various elements lay typically 10% from the measured ones, and within 25% four times in five, though small ones can be far off."}, "notes": ["The gradients are for atoms at rest. Vzz is the tensor's principal value of largest size. A coupling is the size of eQVzz/h, for the isotope's tabulated quadrupole moment Q (Stone, IAEA, INDC(NDS)-0833, 2021).", "Spin–orbit coupling is left out, which can move the gradients at and beside Sb. In our tests it moved some heavy elements' by next to nothing, and Bi's in Bi₂Se₃ by over half.", "The remaining notes are on the crystal's structure and ground state.", "The gap in r²SCAN is typically 20 to 30% too narrow, by our tests."], "values": {"sites": {"Li": {"Vzz_1e21_V_per_m2": -0.036, "asymmetry": 0.0, "isotope": "7Li", "quadrupole_coupling_size_MHz": 0.035, "highest_NQR_line_MHz": 0.017}, "Sr": {"Vzz_1e21_V_per_m2": -4.38, "asymmetry": 0.69, "isotope": "87Sr", "quadrupole_coupling_size_MHz": 32.3, "highest_NQR_line_MHz": 5.17}, "Sb": {"Vzz_1e21_V_per_m2": -0.49, "asymmetry": 0.0, "Vzz_axis": "along c", "isotope": "121Sb", "quadrupole_coupling_size_MHz": 6.42, "highest_NQR_line_MHz": 1.93}, "O": {"Vzz_1e21_V_per_m2": 6.79, "asymmetry": 0.1, "isotope": "17O", "quadrupole_coupling_size_MHz": 4.2, "highest_NQR_line_MHz": 1.26}}}, "structure": {"cell": {"a": 9.785, "c": 11.204}, "sites": [["Li", "6a", 0, 0, 0.25], ["Sr", "18e", 0.3517, 0, 0.25], ["Sb", "6b", 0, 0, 0], ["O", "36f", 0.0236, 0.1757, 0.3953]], "relaxed_in": "r²SCAN", "starting_structure": "a calculated one from the Materials Project"}, "ground_state": {"method": "r²SCAN", "program": "dft", "energy_above_hull_meV_per_atom": 0, "magnetic_order": "none"}, "notes_on_the_results": {"notes": ["By Löwdin's projections, Sb's p orbital along the axis of Vzz holds 0.63 electrons, and the two across it 0.61 each on average. These counts move charge from anions to cations, so they compare only between sites with like neighbours, and to about 0.03 electron. In our tests an imbalance of under 0.2 electron followed the gradient poorly."]}, "run_times": {"this_property": ["r²SCAN single point with electric field gradients (22 atoms, 128 k-points): 18 s on 4 vCPUs (AMD EPYC).", "r²SCAN single point (22 atoms, 128 k-points): 25 s on 4 vCPUs (AMD EPYC).", "Together these used 2.9 vCPU-minutes."]}}